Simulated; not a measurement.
{"step": "CH3CH2OH* → CH2CH2OH* + H*", "covered_by": "acac*, 5 in the cell, or 3.1 a nm²", "abbreviations": {"acac": "acetylacetonate, C5H7O2"}, "face": "Ir(111)", "about": "Part of a network of reactions for the thermal atomic layer deposition of Ir on itself. The slab was cut from the crystal at rev-vdW-DF2's lattice (a = 3.859 Å), and is 11.1 Å thick, with its lowest 67% of atoms held. In rev-vdW-DF2's tests of this slab with Cl, CO and an adatom, a finer k-mesh than the energies' moved an energy of adsorption by up to 0.02 eV (1.0%), a wider cell (where the site was the same) by 0.05 eV (2.3%), and more held layers by 0.06 eV (2.9%), where the percentages are of those energies' mean size.", "method": "Plane-wave PAW DFT in our DFT code. rev-vdW-DF2 made the structures and vibrations, from starts that learned potentials proposed, and r²SCAN+rVV10, optB88-vdW and RPBE are single points on those structures. optB88-vdW is close kin to rev-vdW-DF2, so their agreement shows little. RPBE has no dispersion, so it binds large fragments too weakly, to the slab and to each other. A star marks what is adsorbed. Energies are electronic, with no zero-point energy unless they say so. PET-MAD ran with D3 dispersion. The slab is Ir150, with its lowest 100 atoms held, in a cell of 1.61 nm² by 30 Å, with a dipole correction. Its k-mesh is 2×2 shifted for structures and 3×3 shifted for energies, which are extrapolated from a Gaussian smearing of 0.2 eV. Each energy had a search for lower electronic states. rev-vdW-DF2's also tested for a magnet, and the other methods have spin only where it found one. In a bond or a structure the slab's atoms are marked (s) and the layer's (l), and z is from the slab's highest atom under the layer alone. Atoms count as bonded within 1.22 times the sum of their covalent radii plus 0.1 Å, and hollows of different stacking aren't told apart. Wavenumbers are with the slab held still, so by the reduced mass the stretch of a bond to one of its atoms is too low, by up to about half where that atom is much the lighter. The layer is held still too, so the stretch of a heavy atom's bond to one of its light atoms can be several times too low. The layer's copies are spectators, and whatever the equation names is added to them. Every structure has that same count, which stay whole on the slab but are arranged anew, and its energy is taken against the layer alone, as its own search arranged it, which needn't be the lowest way. What is added can squeeze the spectators into the rest of a small cell, which can cost more than on a wide face at this coverage. Only a metal atom that is added, bare or in a complex, may bond to spectators, and not if one of its ligands is their like. Any other bond to one counts as another species, and so as another step. Whether such a layer would form, or last at a process's temperature, isn't tested here. Each reactant and product is at its lowest found, in a cell of its own with the whole layer.", "the_layer_alone_in_rev-vdW-DF2": {"copies_by_their_bonds": {"C to 1 Ir; O to 1 Ir (×2)": 3, "C to 1 Ir (×2); O to 1 Ir (×2)": 2}}, "search": "The learned potential PET-MAD began 18 scans and 40 guesses with the bonds half made, tried tops in 112 further arrangements of the spectators, and refined the lowest. DFT tried 2 of its lowest paths, and a lower one may exist. Moves between sites, of the spectators too, are taken to be faster than the step.", "known_errors": ["Against 15 barriers of small molecules on Ru, Rh, Ir and NiAl, derived from measurements (three are those of functionals that match molecular beams, one of them RPBE), the mean absolute error was 0.41 eV (46% of the mean size) in rev-vdW-DF2, 0.50 (55%) in r²SCAN+rVV10, 0.35 (39%) in optB88-vdW and 0.16 (18%) in RPBE. On average rev-vdW-DF2 put the 7 from the gas 0.56 eV (77%) too low, the 5 splittings on the surface 0.29 eV (31%) too low and the 3 recombinations 0.28 eV (22%) too high. In rev-vdW-DF2, 29 differences between them of over 0.2 eV (0.87 on average) were 58% off, and 86% had the right sign. So rev-vdW-DF2 missed our pass mark (0.2 eV and 25%, with differences under 50% off and 85% right in sign). RPBE met it. Trends between faces are barely tested. No measured case had a halogen, a precursor or a large ligand, or was on Mo or a silicide.", "That check is of clean faces. Among spectators only two values were checked, water's binding among O on Ru and CO's barrier to burning among O on Rh (with 0.44 of a layer, against the measured 0.5), and the mean absolute error was 0.18 eV (20% of the mean size) in rev-vdW-DF2, 0.33 (37%) in r²SCAN+rVV10, 0.18 (21%) in optB88-vdW and 0.27 (30%) in RPBE. These are too few for a pass.", "A lower arrangement may exist. A fragment that is no step's reactant has seldom had such a start.", "Of 161 random states and tops on covered faces, a search twice as long from another seed found one lower by over 0.1 eV for 29 (18%), by 1.12 eV at most, and only a higher one for 25. It found one for 1 of the 2 that had none.", "In 14 random cases with no spin in the narrower cells, VASP's r²SCAN+rVV10 gave the saddles' heights over their two ends within 0.008 eV of this program's on average (1.0% of their mean size), and 0.04 eV at worst."], "outcome": "The top is a saddle that was converged on DFT's forces, with a negative curvature along its mode. DFT relaxations from its two sides gave the structures before and after it. Those could stop at 0.05 eV/Å, so either may be a shelf and no true minimum.", "top_above_the_reactants_eV": {"covered": {"rev-vdW-DF2": 1.12, "r²SCAN+rVV10": 1.1, "optB88-vdW": 1.19, "RPBE": 1.27, "range": "0.17 eV, 15% of their mean size (0.09 eV without RPBE)"}, "clean": {"rev-vdW-DF2": 0.63, "r²SCAN+rVV10": 0.55, "optB88-vdW": 0.74, "RPBE": 0.9}}, "top_above_the_free_molecule_eV": {"covered": {"r²SCAN+rVV10": 0.37, "optB88-vdW": 0.72, "RPBE": 2.41, "signs": "agree"}, "clean": {"rev-vdW-DF2": -0.16, "r²SCAN+rVV10": -0.45, "optB88-vdW": -0.08, "RPBE": 0.93}}, "top_above_the_products_eV": {"covered": {"rev-vdW-DF2": 0.7, "r²SCAN+rVV10": 0.8, "optB88-vdW": 0.8, "RPBE": 0.56, "range": "0.24 eV, 34% of their mean size (0.10 eV without RPBE)"}, "clean": {"rev-vdW-DF2": 0.86, "r²SCAN+rVV10": 0.91, "optB88-vdW": 0.91, "RPBE": 0.83}}, "reaction_energy_eV": {"covered": {"rev-vdW-DF2": 0.42, "r²SCAN+rVV10": 0.3, "optB88-vdW": 0.39, "RPBE": 0.71, "range": "0.41 eV, 90% of their mean size (0.12 eV without RPBE)", "signs": "agree"}, "clean": {"rev-vdW-DF2": -0.23, "r²SCAN+rVV10": -0.36, "optB88-vdW": -0.16, "RPBE": 0.07}}, "rise_of_the_top_from_the_clean_face_eV": {"r²SCAN+rVV10": 0.83, "RPBE": 1.48, "signs": "agree"}, "rates": {"about": "By transition-state theory, at kT/h over the highest in free energy of the top and the two sides, with no tunnelling, diffusion or count of equivalent paths. Where two fragments meet, a constant is per site, and is to be multiplied by both coverages. The adsorbate's atoms vibrate harmonically on a rigid slab, with imaginary modes and those under 50 cm⁻¹ raised to that, which understates the entropy of what is loosely bound. They leave out the layer's own vibrations and the entropy of its arrangements.", "°C": [200, 300, 400], "forward": {"rev-vdW-DF2_zero_point_change_to_the_top_eV": -0.14, "rev-vdW-DF2_prefactor_over_the_top_at_300_°C_per_s": "1.2e+12", "log10_rate_constant_per_s": {"rev-vdW-DF2": [1.6, 3.4, 4.7], "r²SCAN+rVV10": [1.8, 3.6, 4.9], "optB88-vdW": [0.8, 2.8, 4.2], "RPBE": [0.0, 2.1, 3.6], "range": [1.8, 1.5, 1.3], "range_without_RPBE": [1.0, 0.8, 0.7]}}, "backward": {"rev-vdW-DF2_zero_point_change_to_the_top_eV": -0.05, "rev-vdW-DF2_prefactor_over_the_top_at_300_°C_per_s": "9.2e+12", "log10_rate_constant_per_s": {"rev-vdW-DF2": [6.0, 7.2, 8.1], "r²SCAN+rVV10": [4.9, 6.4, 7.4], "optB88-vdW": [5.0, 6.4, 7.4], "RPBE": [7.5, 8.5, 9.2], "range": [2.6, 2.1, 1.8], "range_without_RPBE": [1.1, 0.8, 0.7]}}, "from_the_gas": {"about": "Of an ideal gas that is trapped at every collision, and then either leaves or takes this step, on 15 sites a nm². It assumes a free way to where the path begins, which may be a ready hole in the layer, so the real chance may be orders of magnitude lower.", "collisions_per_site_and_s_at_10_Pa": [12000.0, 11000.0, 10000.0], "log10_chance_per_collision_if_the_way_in_is_free": {"rev-vdW-DF2": [-12.0, -10.9, -10.1], "r²SCAN+rVV10": [-9.2, -8.6, -8.1], "optB88-vdW": [-12.9, -11.6, -10.7], "RPBE": [-31.0, -26.5, -23.4], "range": [21.8, 17.9, 15.3], "range_without_RPBE": [3.7, 3.0, 2.6]}}}, "in_rev-vdW-DF2": {"apart": {"CH3CH2OH*": "O to 1 Ir", "CH2CH2OH*": "C to 1 Ir; O to 1 Ir", "H*": "H to 1 Ir"}, "along_the_path": {"before": {"eV_against_the_top_on_the_structures_mesh": -1.01, "parting_C1–H3_Å": 1.1, "bonded": "O to 1 Ir"}, "top": {"eV_against_the_top_on_the_structures_mesh": 0.0, "parting_C1–H3_Å": 1.41, "bonded": "C to 1 Ir; H to 1 Ir; O to 1 Ir"}, "after": {"eV_against_the_top_on_the_structures_mesh": -0.57, "parting_C1–H3_Å": 2.37, "bonded": "C to 1 Ir; H to 3 Ir; O to 1 Ir"}}, "at_the_top": {"bonds_to_the_slab_Å": {"C1–Ir(s)": [2.31], "H3–Ir(s)": [1.71], "O8–Ir(s)": [2.22]}, "own_bonds_Å": {"C1–H2": 1.1, "C1–H4": 1.09, "C1–C5": 1.5, "C5–H6": 1.11, "C5–H7": 1.11, "C5–O8": 1.44, "O8–H9": 1.01}, "bader_charge_e": 0.1, "bader_charges_e": {"C1": -0.16, "H2": 0.02, "H3": 0.06, "H4": 0.12, "C5": 0.46, "H6": 0.0, "H7": 0.02, "O8": -1.05, "H9": 0.62}, "work_function_eV": {"the_layer_alone": 3.24, "with_it": 3.17}, "wavenumbers_cm-1": "830i 158 162 263 277 330 417 463 594 736 899 916 924 1055 1114 1148 1222 1294 1383 1400 1410 1768 2807 2898 3028 3045 3102", "to_the_nearest_spectators_Å": ["H9–O(l) 1.71", "H2–H(l) 1.86", "H4–O(l) 1.88"], "structure_Å": "C1 0.00 0.00 2.24; H2 -0.64 0.54 2.95; H3 -1.07 0.24 1.35; H4 0.98 0.47 2.31; C5 0.04 -1.45 2.65; H6 0.11 -1.55 3.75; H7 -0.88 -1.97 2.30; O8 1.18 -2.12 2.08; H9 1.08 -3.10 2.28; Ir(s) -0.09 0.30 -0.04; Ir(s) 1.29 -2.05 -0.13; O(l) 0.35 -4.55 2.83; H(l) -2.21 1.42 3.41; O(l) 2.83 0.45 1.96"}}, "notes": ["Some of the clean face's values are from a cell of another width.", "In RPBE the reactant lies above the free molecule at this structure, so barriers and rates from that state mean little there."], "run_times": ["a search for a fragment's layers with the learned potential PET-MAD (276 atoms): 7,503 s on 16 vCPUs (AMD EPYC).", "anneals by molecular dynamics, and relaxations with a learned potential, and not DFT (220 atoms): 168 s on one shared H100.", "relaxations with a learned potential, and not DFT (220 atoms): 5 s on one shared H100.", "rev-vdW-DF2 relaxation of a slab in our DFT code, 5 runs (220 atoms): 433 to 1,259 s each on 16 vCPUs (AMD EPYC).", "a run of our DFT code that needed more memory (220 atoms): 724 s on 32 vCPUs (AMD EPYC).", "rev-vdW-DF2 single point on a slab in our DFT code, with a search for lower electronic states (220 atoms): 925 s on 60 vCPUs (Intel Xeon).", "a search for a fragment's poses with the learned potential PET-MAD (159 atoms): 1,469 s on 16 vCPUs (Intel Xeon).", "a search for a step's saddles with the learned potential PET-MAD, 2 runs (159 to 229 atoms): 2,416 to 5,710 s each on 16 vCPUs (AMD EPYC, Intel Xeon).", "a search for a fragment's poses among spectators with the learned potential PET-MAD (229 atoms): 1,598 s on 16 vCPUs (Intel Xeon).", "rev-vdW-DF2 search for a saddle and its ends in our DFT code, with the learned potential PET-MAD choosing the steps (229 atoms): 3,520 s on 16 vCPUs (Intel Xeon).", "rev-vdW-DF2 single point on a slab in our DFT code, with a search for lower electronic states, 2 runs (220 to 229 atoms): 1,118 to 3,268 s each on 32 vCPUs (Intel Xeon).", "r²SCAN+rVV10 single point on a slab in our DFT code, with a search for lower electronic states, 2 runs (220 to 229 atoms): 387 to 532 s each on 32 vCPUs (AMD EPYC).", "optB88-vdW single point on a slab in our DFT code, with a search for lower electronic states, 2 runs (220 to 229 atoms): 156 to 193 s each on 32 vCPUs (AMD EPYC, Intel Xeon).", "RPBE single point on a slab in our DFT code, with a search for lower electronic states, 2 runs (220 to 229 atoms): 124 to 128 s each on 32 vCPUs (AMD EPYC).", "rev-vdW-DF2 single point on a slab in our DFT code, with a search for lower electronic states (220 atoms): 176 s on 16 vCPUs (AMD EPYC).", "rev-vdW-DF2 force constants of an adsorbate by finite differences in our DFT code, 2 runs (229 atoms): 1,744 to 6,481 s each on 16 vCPUs (Intel Xeon)."]}